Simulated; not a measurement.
{"formula": "La2CuSbS5", "space_group": "Ima2", "property": "piezoelectric response", "method": {"name": "r²SCAN, from the Berry phases and stresses of strained cells, the Born charges and the vibrations at Γ, at 0 K", "program": "dft", "known_error": "In our tests of r²SCAN on three crystals like wurtzite, d₃₃ was 2 to 20% from the measured one, and a soft crystal's coefficients, or those whose electrons' and atoms' parts largely cancel, can be much further off."}, "notes": ["The coefficients are the independent ones of one domain, in Voigt's notation, with x along a and y in the plane of a and b. e is for a held strain, and d for a free crystal.", "The values leave out spin–orbit coupling.", "The remaining notes are on the crystal's structure and ground state.", "r²SCAN puts Cu's and Ag's filled d levels too high, so such a compound's gap is typically 0.6 to 1.1 eV too narrow, and can close."], "values": {"largest_longitudinal_e_C_per_m2": 1.68, "largest_longitudinal_d_pC_per_N": 21.4, "largest_shear_d_pC_per_N": 27.0, "size_of_hydrostatic_d_pC_per_N": 15.3, "largest_longitudinal_g_mV_m_per_N": 76.6, "largest_thickness_coupling_k2_percent": 10.9, "largest_shear_thickness_coupling_k2_percent": 6.2, "largest_clamped_film_e31f_C_per_m2": 0.74, "largest_harvesting_figure_GPa": 2.0, "e_C_per_m2": {"e15": 1.14, "e24": 0.85, "e31": 0.2, "e32": 0.68, "e33": 1.68}, "d_pC_per_N": {"d15": 27.0, "d24": 24.3, "d31": -8.4, "d32": 2.3, "d33": 21.4}, "elastic_constants_GPa": {"C11": 124, "C12": 46.8, "C13": 53.1, "C22": 102, "C23": 39.4, "C33": 95.1, "C44": 35.0, "C55": 42.3, "C66": 46.2}}, "structure": {"cell": {"a": 13.302, "b": 7.603, "c": 7.71}, "sites": [["La", "4a", 0, 0, 0], ["La", "4b", 0.25, 0.1372, 0.387], ["Cu", "4a", 0, 0, 0.5357], ["Sb", "4b", 0.25, 0.6766, 0.2217], ["S", "4b", 0.25, 0.5111, 0.4994], ["S", "8c", 0.1019, 0.6574, 0.8327], ["S", "8c", 0.1044, 0.1815, 0.6717]], "relaxed_in": "r²SCAN", "starting_structure": "a calculated one from the Materials Project"}, "ground_state": {"method": "r²SCAN", "program": "dft", "energy_above_hull_meV_per_atom": 2, "magnetic_order": "none"}, "notes_on_the_results": {"notes": ["The longitudinal e is largest in size along c, at +1.68 C/m². Of that, −0.05 comes from the electrons with the atoms held, and +1.73 from the atoms' shifts, to which the vibration at 144 cm⁻¹ (80% S and 11% La, by kinetic energy) gives +0.95.", "A plate's most nearly longitudinal thickness vibration has a coupling k² of up to 10.9%, with the plate's normal along c. Along it, the stiffness against stretching is 95 GPa. A shear thickness vibration's k² is up to 6.2%, with the normal along b. Its motion is along (x, y, z) = (0.00, 0.00, 1.00), with an e of 0.85 C/m² in size and a stiffness at zero field of 35.0 GPa.", "In a film that its substrate holds in the plane, the transverse coefficient e₃₁,f, which is the charge on its faces for a stretch in the plane, is up to 0.74 C/m² in size, with the film's normal along c. With that normal, e₃₁,f is −0.74 C/m² for a stretch along (x, y, z) = (1.00, 0.00, 0.00), against −0.01 for one across that. Of the −0.74, 0.00 comes from the electrons with the atoms held, and −0.74 from the atoms' shifts, to which the vibration at 168 cm⁻¹ (88% S, by kinetic energy) gives −0.40. The harvesting figure e₃₁,f²/ε is up to 2.0 GPa, with the normal along c.", "In size, the largest longitudinal d is 21.4 pC/N, along c. The largest voltage coefficient g of a plate with electrodes on its faces, which is d over the free crystal's permittivity, both along its normal, is 76.6 mV m/N, along c. The largest shear coefficient of any cut is 27.0 pC/N in size, with the field along a, and the shear in a plane that contains the field. The hydrostatic coefficient, which is the polarisation that an equal pressure on all sides gives, is 15.3 pC/N in size. For a field along the polar axis, in whichever sense gives the larger result, the least of the three principal strain coefficients is −8.4 pC/N."]}, "run_times": {"this_property": ["r²SCAN DFPT Γ-point phonons, permittivity and Born charges with their ground state (18 atoms, 36 k-points, further k-points of its own for the field's response): 92 s on 16 vCPUs (AMD EPYC).", "r²SCAN DFPT Γ-point phonons with their ground state (18 atoms, 144 k-points): 2.6 min on 16 vCPUs (AMD EPYC).", "r²SCAN single point with Berry-phase polarisation (18 atoms, 5×5×5 k-mesh): 3.3 min on 4 vCPUs (Intel Xeon).", "r²SCAN single point with Berry-phase polarisation, 6 runs (18 atoms, 5×5×5 k-mesh): 44 to 77 s each on 16 vCPUs, summing to 6.0 min.", "Together these used 2.9 vCPU-hours."]}}